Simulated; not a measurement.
{"formula": "C20H10F6", "space_group": "C2/c", "property": "spin–orbit splittings at the band edges", "method": {"name": "r²SCAN with spin–orbit coupling", "program": "dft", "known_error": "In our tests on 11 semiconductors with no atom heavier than tellurium, r²SCAN's split-off energies were typically 5% under the measured ones (in Carrier and Wei, arXiv:cond-mat/0403409), while its gaps are usually too narrow, and its spin splittings have had only one test against measurement (Sakano et al., arXiv:1205.3005)."}, "notes": ["The bands, and so the gap, were made self-consistent with spin–orbit coupling, with no atom moved.", "The crystal has an inversion, which with time reversal keeps every level twofold, so no band's spins are split.", "Coordinates of k are in the reciprocal axes of the conventional cell.", "The remaining notes are on the crystal's structure and ground state.", "In a crystal of molecules, the gap in r²SCAN+rVV10 was typically 35 to 45% narrower than by G₀W₀ in our tests."], "structure": {"cell": {"a": 15.587, "b": 11.999, "c": 8.827, "beta": 118.56}, "sites": [["C", "4e", 0, 0.1027, 0.25], ["C", "4e", 0, 0.3332, 0.25], ["C", "8f", 0.039, 0.1603, 0.1612], ["C", "8f", 0.0388, 0.2758, 0.1605], ["C", "8f", 0.1373, 0.2278, 0.7865], ["C", "8f", 0.139, 0.3449, 0.7679], ["C", "8f", 0.1721, 0.1587, 0.705], ["C", "8f", 0.1756, 0.3907, 0.6686], ["C", "8f", 0.2118, 0.2026, 0.6022], ["C", "8f", 0.214, 0.3219, 0.584], ["C", "8f", 0.2477, 0.1341, 0.5174], ["H", "8f", 0.1076, 0.1933, 0.865], ["H", "8f", 0.1098, 0.3981, 0.8315], ["H", "8f", 0.1691, 0.069, 0.7163], ["H", "8f", 0.175, 0.4803, 0.6515], ["H", "8f", 0.2458, 0.0441, 0.531], ["F", "4e", 0, -0.0082, 0.25], ["F", "4e", 0, 0.4441, 0.25], ["F", "8f", 0.0772, 0.1045, 0.0773], ["F", "8f", 0.0759, 0.3312, 0.0746]], "relaxed_in": "r²SCAN+rVV10", "starting_structure": "a measured one from the Crystallography Open Database"}, "values": {"r²SCAN_gap_without_the_coupling_eV": 2.34, "r²SCAN_gap_with_the_coupling_eV": 2.34, "valence_top_at": "Γ", "conduction_bottom_at": "zone-boundary point k = (0.5, 0.5, −0.5)", "valence_spin_splitting_meV": 0, "valence_spin_splitting_coefficient_α_eV_Å": 0, "conduction_spin_splitting_meV": 0, "conduction_spin_splitting_coefficient_α_eV_Å": 0}, "ground_state": {"method": "r²SCAN+rVV10", "program": "dft", "energy_above_hull_meV_per_atom": 294, "magnetic_order": "none"}, "notes_on_the_results": {"notes": ["Without the coupling, neither edge is a threefold level that lies clear of the other bands, so no split-off energy is given.", "The remaining notes are on the crystal's structure and ground state.", "Its volume ends 6% smaller than in the measured structure from which it began. The calculation leaves out thermal and zero-point expansion."]}, "run_times": {"this_property": ["r²SCAN single point, 2 runs (72 atoms): 6 s (18 k-points) and 28 s (72 k-points) on 16 vCPUs.", "r²SCAN single point with band energies, 2 runs (72 atoms, 18 k-points): 29 s (bands at 27 k-points) and 42 s (bands at 59 k-points) on 16 vCPUs (Intel Xeon).", "r²SCAN+SOC single point with band energies (72 atoms, 18 k-points, with a search for the band edges over many further k-points): 48 s on 16 vCPUs (Intel Xeon).", "Together these used 41 vCPU-minutes."]}}